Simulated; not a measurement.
{"formula": "C11H9FN2O2", "space_group": "P-1", "property": "band gap under pressure", "method": {"name": "r²SCAN+rVV10, from cells of slightly less and more volume with the shape and atoms relaxed, at 0 K", "program": "dft", "known_error": "In our tests of r²SCAN on nine mostly stiff crystals without moments, the gap's dE/d ln V was on average 1.0 eV from the measured one and its dE/dP 7 meV per GPa, though a soft crystal's error per GPa can be many times that."}, "notes": ["Its molecules, chains or layers are only weakly bound to one another, so the modulus, and any slope per GPa, is rough.", "The remaining notes are on the crystal's structure and ground state.", "In a crystal of molecules, the gap in r²SCAN+rVV10 was typically 35 to 45% narrower than by G₀W₀ in our tests."], "values": {"gap_slope_with_pressure_meV_per_GPa": -96.3, "gap_slope_with_log_volume_eV": 1.46, "least_direct_gap_slope_with_log_volume_eV": 1.46, "hydrostatic_bulk_modulus_GPa": 15.2}, "structure": {"cell": {"a": 5.845, "b": 8.368, "c": 10.089, "alpha": 107.42, "beta": 93.32, "gamma": 97.67}, "sites": [["C", "2i", 0.0357, 0.145, 0.2725], ["C", "2i", 0.0731, 0.9889, 0.2705], ["C", "2i", 0.0712, 0.1122, 0.6641], ["C", "2i", 0.1926, 0.6202, 0.6676], ["C", "2i", 0.257, 0.3635, 0.0237], ["C", "2i", 0.2919, 0.4907, 0.1521], ["C", "2i", 0.2984, 0.8761, 0.6036], ["C", "2i", 0.3874, 0.6298, 0.7757], ["C", "2i", 0.4009, 0.2404, -0.0041], ["C", "2i", 0.4216, 0.7561, 0.9048], ["C", "2i", 0.4674, 0.493, 0.2522], ["H", "2i", 0.0316, 0.553, 0.6873], ["H", "2i", 0.1485, 0.2236, 0.2274], ["H", "2i", 0.1213, 0.3619, 0.9451], ["H", "2i", 0.1829, 0.5886, 0.1765], ["H", "2i", 0.2333, 0.5515, 0.5638], ["H", "2i", 0.31, 0.8525, 0.9294], ["H", "2i", 0.3627, 0.0967, 0.5554], ["H", "2i", 0.379, 0.1424, 0.8956], ["H", "2i", 0.4915, 0.591, 0.3527], ["O", "2i", 0.0413, 0.2508, 0.6549], ["O", "2i", 0.4625, 0.8156, 0.5479], ["N", "2i", 0.1475, 0.7879, 0.6664], ["N", "2i", 0.2542, 0.034, 0.6078], ["F", "2i", 0.2532, 0.9238, 0.2113]], "relaxed_in": "r²SCAN+rVV10", "starting_structure": "a measured one from the Crystallography Open Database"}, "ground_state": {"method": "r²SCAN+rVV10", "program": "dft", "energy_above_hull_meV_per_atom": 248, "band_gap_eV": 3.39, "magnetic_order": "none"}, "notes_on_the_results": {"notes": ["With 2% less and more volume (steps of 0.02 in ln V), and the shape and atoms relaxed, the pressure changes by +0.33 and −0.28 GPa, which is a bulk modulus of 15.2 GPa. Each 1% of volume changes a by 0.41%, b by 0.21% and c by 0.27%, and the angles too.", "The r²SCAN+rVV10 gap changes by −29 meV when squeezed and by +29 meV when stretched, so dE/d ln V is 1.46 eV and dE/dP is −96.3 meV per GPa.", "The gap stays direct, so the least direct gap has nearly the same slope.", "The remaining notes are on the crystal's structure and ground state.", "Its volume ends 7% smaller than in the measured structure from which it began. The calculation leaves out thermal and zero-point expansion."]}, "run_times": {"this_property": ["r²SCAN+rVV10 relaxation in a fixed cell, 11 runs (50 atoms, 96 k-points): from 38 s (1 step) to 2.3 min (8 steps) on 16 vCPUs (Intel Xeon), summing to 17 min.", "r²SCAN+rVV10 single point with band energies, 3 runs (50 atoms, bands at 81 k-points): from 21 s to 31 s (both of those: 24 k-points) on 16 vCPUs (Intel Xeon), summing to 78 s.", "Together these used 4.9 vCPU-hours."]}}